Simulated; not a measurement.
{"formula": "SrTi2O5", "space_group": "Cmcm", "property": "relaxed structure and formation energy", "method": {"name": "r²SCAN", "program": "dft", "known_error": "On oxides and halides in our tests, it missed measured formation enthalpies by 0.07 eV per atom and volumes by 1% on average. Its competing phases and elements may have used any of our builds. Put on one zero, their energies agreed within 0.13 meV per atom in nine of ten, but about one magnetic run in fifty ended in another state."}, "notes": ["The hull is built from a list of measured and predicted phases of these elements, in the same method. Most of those were relaxed by a learned potential and then loosely by DFT, which in a few left the potential's cell as it was.", "In our tests the cohesive energies of 22 transition metals missed by 0.4 eV per atom on average, and a compound carries its elements' errors in proportion.", "A label such as O1 counts that element's sites, in the structure's order.", "The formation energy is relative to fcc Sr (ferromagnetic in r²SCAN, unlike the real metal; the moments lower that metal by about 8 meV per Sr atom), ω-Ti (lower in r²SCAN than its usual form) and O₂ molecules.", "The gap in r²SCAN is typically 20 to 30% too narrow, by our tests."], "structure": {"cell": {"a": 3.873, "b": 10.052, "c": 10.027}, "sites": [["Sr", "4c", 0, 0.0734, 0.25], ["Ti", "8f", 0, 0.3614, 0.059], ["O", "4c", 0, 0.3181, 0.25], ["O", "8f", 0, 0.1734, 0.5327], ["O", "8f", 0, 0.4581, 0.6104]], "relaxed_in": "r²SCAN", "before_relaxation": {"source": "a calculated one from the Alexandria database", "space_group": "Cmcm", "cell": {"a": 3.857, "b": 10.335, "c": 10.131}, "sites": [["Sr", "4c", 0, 0.0832, 0.25], ["Ti", "8f", 0, 0.3636, 0.0602], ["O", "4c", 0, 0.3205, 0.25], ["O", "8f", 0, 0.1749, 0.5316], ["O", "8f", 0, 0.4598, 0.6107]]}}, "values": {"formation_energy_eV_per_atom": -3.341, "energy_above_hull_meV_per_atom": 65, "cohesive_energy_eV_per_atom": 6.51, "band_gap_eV": 2.75, "gap_is_direct": false, "least_direct_gap_eV": 2.77, "density_g_per_cm3": 4.48, "volume_Å3_per_atom": 12.2, "magnetic_order": "none", "dimensions_of_bonding": 3, "is_polar": false, "nearest_neighbours_Å": {"Ti–O": 1.89, "Sr–O": 2.41}, "neighbours": {"Sr": "7 O (4 at 2.41, 1 at 2.46 and 2 at 3.01 Å) [4 more O at 3.22 to 3.30 Å]", "Ti": "6 O at 1.89 to 2.10 Å [TiO₆ octahedron, uneven bonds, angles 76 to 103°]", "O1": "2 Ti at 1.96 Å (154° apart) and 1 Sr at 2.46 Å", "O2": "3 Ti (2 at 1.99 and 1 at 2.10 Å) and 1 Sr at 3.01 Å", "O3": "2 Ti at 1.89 and 1.96 Å (104° apart) and 2 Sr at 2.41 Å"}, "shortest_distances_of_other_pairs_Å": {"Ti–Ti": 3.03, "Sr–Ti": 3.46, "Sr–Sr": 3.87}, "lowest_mixture_of_other_formulas": [{"formula": "SrTiO3", "space_group": "I4/mcm", "share_of_atoms": 0.625, "formation_energy_eV_per_atom": -3.454, "structure_is_from": "the Materials Project"}, {"formula": "TiO2", "space_group": "I4_1/amd", "share_of_atoms": 0.375, "formation_energy_eV_per_atom": -3.326, "structure_is_from": "the Materials Project"}], "energy_above_that_mixture_meV_per_atom": 65}, "measured": ["Measured on SrTi2O5 (Cmm2): volume 24.65 Å³/atom (diffraction)."], "notes_on_the_results": {"notes": ["DFT reaches this structure both by itself and after a learned potential has taken the relaxation's first steps. No distortion of lower symmetry was looked for, except any that an order of spins or orbitals brings, so the crystal may be unstable against one.", "Through its 7 O, Sr shares edges with 2 Sr and 6 Ti, and corners with 4 Ti. Through its 6 O, Ti shares edges with 3 Sr and 3 Ti, and corners with 2 Sr and 3 Ti (Ti–O–Ti 154 to 155°).", "Another structure of this formula, one built by analogy with a form of BaTi₂O₅, in space group C2, lies 53 meV per atom below the crystal. That structure has a formation energy of −3.394 eV per atom and 12.2 Å³ per atom, and is listed with 24 atoms in its primitive cell. On its own mesh of k-points, that structure's gap is 2.5 eV in r²SCAN.", "The TiO₂ in the mixture lies 14 meV per atom below its usual form, which is in space group P4_2/mnm (COD 9001681).", "No moments survive from a start with parallel spins.", "The band gap is indirect, from the zone-boundary point k = (0, 1, 0) to Γ. The least direct gap lies at Γ. Here k is in the reciprocal axes of the conventional cell."]}, "run_times": {"relaxation_and_ground_state": ["The learned potential PET-MAD, first guess at the structure, which DFT may not use (16 atoms): 14 s on 4 vCPUs (Intel Xeon).", "r²SCAN single point, 3 runs (16 atoms): from 7 s to 10 s (both of those: 48 k-points, spin-polarised) on 4 vCPUs, summing to 25 s.", "r²SCAN relaxation, 2 runs (16 atoms): 6 s (30 k-points, 6 steps) and 10 s (48 k-points, 7 steps) on 4 vCPUs.", "r²SCAN single point with band energies (16 atoms, 48 k-points, bands at 82 k-points): 11 s on 4 vCPUs (Intel Xeon 6975P-C).", "r²SCAN single point with band energies (16 atoms, 48 k-points, bands at 18 k-points): 3 s on 16 vCPUs (AMD EPYC).", "Together these used 5.2 vCPU-minutes."]}}